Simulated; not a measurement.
{"formula": "WFe4Ni", "space_group": "F-43m", "property": "relaxed structure and formation energy", "method": {"name": "r²SCAN", "program": "dft", "known_error": "On magnetic metals in our tests, it missed measured formation enthalpies by 0.08 eV per atom and volumes by 2% on average. Its competing phases and elements may have used any of our builds. Put on one zero, their energies agreed within 0.13 meV per atom in nine of ten, but about one magnetic run in fifty ended in another state."}, "notes": ["A learned potential took the relaxation's first steps, and DFT finished it. No distortion of lower symmetry was looked for, except any that an order of spins or orbitals brings, so the crystal may be unstable against one.", "The values with spin–orbit coupling rest on a further run, with no atom moved and the spins started along c. All the others leave it out.", "The hull is built from a list of measured and predicted phases of these elements, in the same method. Most of those were relaxed by a learned potential and then loosely by DFT, which in a few left the potential's cell as it was.", "In our tests the cohesive energies of 22 transition metals missed by 0.4 eV per atom on average, and a compound carries its elements' errors in proportion.", "The states at the Fermi level are averaged over about 0.1 eV.", "The formation energy is relative to bcc W, ferromagnetic bcc Fe and ferromagnetic fcc Ni.", "Our list of phases has no other structure of this formula, so none was compared.", "r²SCAN puts the magnetic metals Cr, Fe and Co too low in energy beside many of their compounds, so one that has been made can seem unstable, most of all where that element is among its competing phases. In our tests, the formation energies of CoSb, Co₂P, Zr₂Co, HfCo₂, FeGe, FeSi and Cr₃Si lay about 0.1 to 0.2 eV per atom above measured ones, but those of Pt's alloys with Cr or Fe (CrPt₃, FePt, FePt₃ and Fe₃Pt) lay about as far below.", "The magnetic orders were compared without spin–orbit coupling, which is strong on W, and can change which is lowest.", "r²SCAN can give a metal moments that are too large, or that the real one lacks, and can choose the wrong order."], "values": {"formation_energy_eV_per_atom": 0.2, "energy_above_hull_meV_per_atom": 248, "cohesive_energy_eV_per_atom": 5.01, "band_gap_eV": 0.0, "states_at_fermi_level_per_eV_per_atom": 0.87, "unenhanced_sommerfeld_coefficient_mJ_per_K2_per_mol_of_atoms": 2.05, "density_g_per_cm3": 10.8, "volume_Å3_per_atom": 11.94, "magnetic_order": "ferrimagnetic", "kind_of_order_is_decided_in_this_method": true, "net_moment_μB_per_formula_unit": 7.76, "formation_energy_with_spin_orbit_eV_per_atom": 0.205, "band_gap_with_spin_orbit_eV": 0.0, "states_at_fermi_level_with_spin_orbit_per_eV_per_atom": 0.88, "dimensions_of_bonding": 3, "is_polar": false, "nearest_neighbours_Å": {"Fe–Fe": 2.33, "Fe–Ni": 2.73, "W–Fe": 2.73}, "neighbours": {"W": "12 Fe at 2.73 Å and 4 Ni at 2.85 Å", "Fe": "6 Fe at 2.33 Å, 3 W at 2.73 Å and 3 Ni at 2.73 Å [icosahedron]", "Ni": "12 Fe at 2.73 Å and 4 W at 2.85 Å"}, "lowest_mixture_of_other_formulas": [{"formula": "Fe8Ni", "space_group": "I4/mmm", "share_of_atoms": 0.643, "formation_energy_eV_per_atom": -0.044, "structure_is_from": "Alexandria"}, {"formula": "FeNi", "space_group": "P4/mmm", "share_of_atoms": 0.191, "formation_energy_eV_per_atom": -0.105, "structure_is_from": "the Materials Project"}, {"formula": "W", "share_of_atoms": 0.167}], "energy_above_that_mixture_meV_per_atom": 248}, "structure": {"cell": {"a": 6.592}, "sites": [["W", "4a", 0, 0, 0], ["Fe", "16e", 0.6251, 0.6251, 0.6251], ["Ni", "4c", 0.25, 0.25, 0.25]], "relaxed_in": "r²SCAN", "before_relaxation": {"source": "a calculated one from the Alexandria database", "space_group": "F-43m", "cell": {"a": 6.572}, "sites": [["W", "4a", 0, 0, 0], ["Fe", "16e", 0.6241, 0.6241, 0.6241], ["Ni", "4c", 0.25, 0.25, 0.25]]}}, "run_times": {"relaxation_and_ground_state": ["The learned potential PET-OMat, first guess at the structure, which DFT may not use (6 atoms): 9 s on 4 vCPUs (AMD EPYC).", "r²SCAN single point, 2 runs (6 atoms, spin-polarised): 14 s (5×5×5 k-mesh) and 24 s (8×8×8 k-mesh, light settings) on 4 vCPUs (AMD EPYC).", "r²SCAN relaxation (6 atoms, 8×8×8 k-mesh, spin-polarised, 10 steps): 25 s on 4 vCPUs (AMD EPYC).", "r²SCAN relaxation (12 atoms, 256 k-points, spin-polarised, 7 steps): 26 s on 16 vCPUs (AMD EPYC).", "r²SCAN single point, 15 runs: from 8 s (6 atoms, 9×9×9 k-mesh, light settings) to 48 s (12 atoms, 256 k-points, spin-polarised, light settings) on 4 vCPUs (AMD EPYC), summing to 6.0 min.", "r²SCAN single point, 5 runs (12 atoms, spin-polarised): from 8 s (432 k-points, light settings) to 31 s (640 k-points) on 16 vCPUs (AMD EPYC), summing to 84 s.", "r²SCAN single point with band energies (6 atoms, 11×11×11 k-mesh, bands at 108 k-points, spin-polarised): 36 s on 4 vCPUs (AMD EPYC).", "r²SCAN single point with density of states (6 atoms, 7×7×7 k-mesh, 14×14×14 k-mesh for the density of states, spin-polarised): 21 s on 4 vCPUs (AMD EPYC).", "r²SCAN+SOC single point with density of states (6 atoms, 7×7×7 k-mesh, 14×14×14 k-mesh for the density of states): 18 s on 16 vCPUs (AMD EPYC).", "Together these used 67 vCPU-minutes."]}}